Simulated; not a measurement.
{"formula": "Nb8Al", "space_group": "Fmmm", "property": "optical response and colour of a metal", "method": {"name": "r²SCAN", "program": "dft", "known_error": "In our tests on 21 metals, its reflectance near 633 nm missed the measured one by 4 percentage points in the median, but by 19 to 28 in copper, TiN and AuAl₂, and in an earlier test by 38 in VN."}, "notes": ["The spectrum is that of independent particles, without local fields or spin–orbit coupling. The free electrons' damping isn't calculated, but taken as 0.1 eV. The transitions between bands are smeared by 0.1 eV, and their lifetimes, which would smooth peaks and dips, are left out.", "A reflectance is a flat surface's at normal incidence, and the colour is that of its mirror reflection in daylight. They and ε are means over polarisations. The film is free-standing and has that mean ε, and the sunlight is AM1.5G. The sphere is far smaller than the wavelength, and a value for a range is a mean over photon energy. The dip is the lowest clear local minimum from 390 to 750 nm, and its place is only rough.", "The lowest plasmon is taken as the first energy at which ε₁ rises through zero with an ε₂ under 2, or under 5 if that zero is sharp. The strongest peak of energy loss can lie far higher. Over 8 eV ε₁ often grazes zero, so the plasmon can be many eV wide, and another zero could have counted. Its energy hasn't been tested against measurement."], "structure": {"cell": {"a": 4.615, "b": 9.841, "c": 14.116}, "sites": [["Nb", "8h", 0, 0.3277, 0], ["Nb", "8i", 0, 0, 0.339], ["Nb", "16m", 0, 0.1649, 0.1664], ["Al", "4a", 0, 0, 0]], "relaxed_in": "r²SCAN", "starting_structure": "a calculated one from the Alexandria database"}, "values": {"unscreened_plasma_energy_of_free_electrons_eV": 3.71, "least_unscreened_plasma_energy_over_polarisations_eV": 3.22, "polarisation_of_plasmon_and_onset": "along a", "lowest_plasmon_eV": 20.53, "interband_onset_eV": null, "reflectance_percent": {"450 nm": 53, "550 nm": 60, "633 nm": 67, "650 nm": 68}, "permittivity_at_633_nm": {"ε1": -12, "ε2": 22}, "dip_in_reflectance": {"wavelength_nm": 410, "reflectance_percent": 49}, "interband_ε2": {"0.5 eV": 188, "0.75 eV": 114, "1 eV": 75, "1.25 eV": 51, "1.5 eV": 34, "2 eV": 21, "3 eV": 15, "5 eV": 14}, "plasmonic_quality_−ε1/ε2_at_633_nm": 0.52, "colour_CIELAB": {"L*": 82, "a*": 2, "b*": 8, "C*": 8}, "sunlight_absorbed_by_an_opaque_piece_percent": 31, "daylight_through_a_10_nm_film_percent": 22, "width_of_hyperbolic_range_eV": 0.0, "absorption_of_a_small_sphere_in_water_um2_per_um3": {"400 to 700 nm": 14, "700 to 1350 nm": 2.8}, "mean_interband_ε2_from_800_to_2500_nm": 84}, "ground_state": {"method": "r²SCAN", "program": "dft", "energy_above_hull_meV_per_atom": 54, "magnetic_order": "none"}, "notes_on_the_results": {"notes": ["The free electrons' plasma energy is 3.71 eV (4.0 along a, 3.9 along b and 3.2 along c). The plasmon is given for light polarised along a, where the crystal conducts best. That polarisation's ε₁ first rises through zero at 2.92 eV, but with an ε₂ of 16 that is too damped to count as a plasmon. The lowest zero that is sharp, or has little loss, is the plasmon at 20.53 eV.", "Up to 8 eV, the mean ε₂ of the transitions between bands has a local peak of 19 at 4.2 eV. For light polarised along a, the ε₂ of the transitions between bands is already over 1 at 0.3 eV, the lowest energy that is looked at, so no onset is given. A clear window, in which it stays under 1 just above the plasmon, is looked for only where the plasmon lies under 5 eV.", "At 633 nm, depending on the polarisation, it reflects 67% along a, 66% along b and 70% along c, a contrast of 4 points.", "The absorption of a small sphere of it in water has no strong, clear peak between 0.5 and 5 eV, but rises to 34 μm² per μm³ by 5 eV. The sphere's plasmon needs ε₁ near −3.5 and a small ε₂.", "From 2.92 eV to 3.63 eV, ε₁ is negative for one polarisation and positive for another, and that is the widest of several such stretches. But to count as hyperbolic it has to be larger in size than ε₂ in both, and no such range is 0.05 eV wide. Within that stretch it comes nearest at 3.40 eV, where ε is −1.0 + 18i along a, 0.15 + 15i along b and 1.9 + 17i along c."]}, "run_times": {"this_property": ["r²SCAN single point with independent-particle optics (9 atoms, 375 k-points, 88 empty bands): 19 min on 4 vCPUs (AMD EPYC)."]}}